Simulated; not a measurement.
{"formula": "Au2InSnBi", "space_group": "C2/m", "property": "Mössbauer parameters", "of": {"nucleus": "197Au"}, "method": {"name": "r²SCAN+rVV10", "program": "dft", "known_error": "Those of linear gold(I) were 11 to 38% too small, and those of square-planar gold(III) up to 1.9 mm/s off, most of all where the measured one is near zero."}, "notes": ["Spin–orbit coupling is left out, which can move the gradients at and beside Au, In, Sn and Bi. In our tests it moved some heavy elements' by next to nothing, and Bi's in Bi₂Se₃ by over half.", "Where the asymmetry is near 1, the signs and Vzz's axis say little.", "The line was fitted to shifts from −1.47 to +2.45 mm/s, so one outside that range may be further off."], "values": {"sites": {"Au1": {"isomer_shift_mm_per_s": null, "quadrupole_splitting_mm_per_s": 0.9, "Vzz_1e21_V_per_m2": 7.57, "asymmetry": 0.89, "Vzz_axis": "at 53° to its shortest bond (to Sn)"}, "Au2": {"isomer_shift_mm_per_s": null, "quadrupole_splitting_mm_per_s": 0.74, "Vzz_1e21_V_per_m2": 6.35, "asymmetry": 0.8, "Vzz_axis": "at 86° to its shortest bond (to Sn)"}}}, "structure": {"cell": {"a": 13.769, "b": 4.435, "c": 10.366, "beta": 128.35}, "sites": [["Au", "4i", 0.0915, 0, 0.2917], ["Au", "4i", 0.2193, 0, 0.8693], ["In", "4i", 0.1273, 0, 0.0477], ["Sn", "4i", 0.2594, 0, 0.6395], ["Bi", "4i", 0.4637, 0, 0.3211]], "relaxed_in": "r²SCAN+rVV10", "starting_structure": "a calculated one from the Alexandria database"}, "ground_state": {"method": "r²SCAN+rVV10", "program": "dft", "energy_above_hull_meV_per_atom": 76, "magnetic_order": "none"}, "notes_on_the_results": {"notes": ["The parameters are for atoms at rest. Velocities are for the γ ray of 77.3 keV. The splitting has the sign of eQVzz, for the ground level's tabulated quadrupole moment Q of +547 mb (Stone, IAEA, INDC(NDS)-0833, 2021). A site's number counts its element's sites in the structure's order.", "At Au1 the isomer shift comes out as +3.39 mm/s.", "At Au2 the isomer shift comes out as +3.18 mm/s.", "By Löwdin's projections in the DFT code, Au1's d orbitals hold 9.60 electrons, and dxy + dx²−y² − (dxz + dyz)/2 − dz² is −0.01, with z along the axis of Vzz; Au2's d orbitals hold 9.64 electrons, and dxy + dx²−y² − (dxz + dyz)/2 − dz² is −0.04, with z along the axis of Vzz. These counts move charge from anions to cations, so they compare only between sites with like neighbours, and to about 0.03 electron. A positive imbalance makes Vzz more positive, but uneven p orbitals, which aren't counted, often outweigh it.", "The isomer shift is against a source in Pt, from the density at the nucleus by a straight line that is fitted to the measured shifts of 12 sites. It misses those by nearly a fifth of their range, so the shift isn't given as a value."]}, "run_times": {"this_property": ["r²SCAN+rVV10 single point with electric field gradients (10 atoms, 1,728 k-points): 42 s on 16 vCPUs (Intel Xeon).", "r²SCAN+rVV10 single point with electric field gradients on a coarser k-mesh as a check (10 atoms, 756 k-points): 1.8 min on 4 vCPUs (Intel Xeon).", "r²SCAN+rVV10 single point (10 atoms, 384 k-points): 27 s on 16 vCPUs (AMD EPYC).", "Together these used 26 vCPU-minutes."]}}